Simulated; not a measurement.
{"fragment": "CH3CH2CH2CH2", "formula": "C4H9", "face": "Mo(110)", "about": "Part of a network of reactions for the thermal atomic layer deposition of Mo on itself. The slab was cut from the crystal at rev-vdW-DF2's lattice (a = 3.149 Å), and is 6.7 Å thick, with its lowest 50% of atoms held. In rev-vdW-DF2's tests of this slab with Cl, CO and an adatom, a finer k-mesh than the energies' moved an energy of adsorption by up to 0.03 eV (1.5%), a wider cell (where the site was the same) by 0.02 eV (0.8%), and more held layers by 0.02 eV (0.9%), where the percentages are of those energies' mean size. ", "method": "Plane-wave PAW DFT. rev-vdW-DF2 made the structures and vibrations, from starts that learned potentials proposed, and r²SCAN+rVV10, optB88-vdW and RPBE are single points on those structures. optB88-vdW is close kin to rev-vdW-DF2, so their agreement shows little, and RPBE has no dispersion, so it binds large fragments too weakly. A star marks what is adsorbed. Each fragment is alone in its cell on a clean face, where a film that grows is crowded and rough. Energies are electronic, with no zero-point energy unless they say so. The slab is Mo64, with its lowest 32 atoms held, in a cell of 1.12 nm² by 25 Å, with a dipole correction. Its k-mesh is 2×2 shifted for structures and 3×3 for energies, which are extrapolated from a Gaussian smearing of 0.2 eV. Each energy had a search for lower electronic states. rev-vdW-DF2's also tested for a magnet, and the other methods have spin only where it found one. Free molecules and solids were relaxed in rev-vdW-DF2 too, in cells and meshes of their own, and each method has one cutoff for them and the slab. Atoms count as bonded within 1.22 times the sum of their covalent radii plus 0.1 Å, and hollows of different stacking aren't told apart. Wavenumbers are with the slab held still, so by the reduced mass the stretch of a bond to one of its atoms is too low, by up to about half where that atom is much the lighter.", "search": "The learned potential PET-MAD relaxed 112 starts, which were made by docking it at random sites. It then tried 64 changes to the lowest. Another learned potential relaxed 144 more starts. DFT relaxed 5 of the proposed structures.", "known_errors": ["Against 9 binding energies of H, O and small molecules on Ru, Rh and Ir, derived from measurements, the mean absolute error was 0.33 eV (29% of the mean size) in rev-vdW-DF2, 0.49 (43%) in r²SCAN+rVV10, 0.33 (29%) in optB88-vdW and 0.29 (25%) in RPBE. In rev-vdW-DF2, all of them were too strong. RPBE's error is mostly that of NH₃ and two alkanes, which it binds too weakly or not at all. In rev-vdW-DF2, 7 differences between them of over 0.2 eV (0.61 on average) were 25% off, and 100% had the right sign. So rev-vdW-DF2 missed our pass mark (0.2 eV and 25%, with differences under 50% off and 85% right in sign). Trends between faces are barely tested. No measured case had a halogen, a precursor or a large ligand, or was on Mo or a compound.", "A random 75 early fragments were searched again, about three times as hard and from another seed. In rev-vdW-DF2 that found a state over 0.1 eV lower (3% of a mean formation energy) in 6 of them, by at most 0.8 eV. The larger ones among them had had about 50 to 65 starts on PET-MAD, where later ones have 112."], "first_starts_that_became_something_else_on_PET-MAD": {"CH3CH2CHCH2* + H*": 1}, "formation_energy_eV": {"reaction": "4 CH4(g) → CH3CH2CH2CH2* + 3.5 H2(g)", "rev-vdW-DF2": 1.42, "r²SCAN+rVV10": 1.54, "optB88-vdW": 1.49, "RPBE": 2.91, "range": "1.49 eV, 81% of their mean size (0.12 eV without RPBE)", "signs": "agree"}, "in_rev-vdW-DF2": {"bonded": "C to 3 Mo; H to 1 Mo (×2); C to 1 Mo", "bonds_to_the_slab_Å": {"C1–Mo(s)": [2.25, 2.47, 2.48], "H3–Mo(s)": [2.16], "C4–Mo(s)": [2.51], "H5–Mo(s)": [1.99]}, "own_bonds_Å": {"C1–C4": 1.52, "C4–H5": 1.18, "C4–C7": 1.53, "C7–C10": 1.52}, "bader_charge_e": -0.51, "bader_charges_e": {"C1": -0.44, "C4": -0.02, "C7": 0.06, "C10": 0.02}, "work_function_eV": {"clean": 4.84, "with_it": 4.15}, "d_band_centre_of_the_bonded_atoms_when_clean_eV": -0.21, "largest_move_of_a_slab_atom_Å": 0.09, "wavenumbers_cm-1": "51 57 111 144 191 231 280 323 430 477 634 682 813 855 974 1022 1033 1058 1138 1141 1221 1231 1264 1279 1310 1366 1414 1438 1444 1547 2109 2565 2594 2875 2913 2942 2958 2982 3016", "poses_and_their_eV_above_it_on_the_structures_mesh": [["C to 3 Mo; H to 1 Mo (×2); C to 1 Mo", 0.0], ["C to 3 Mo; H to 1 Mo (×3); C to 1 Mo", 0.04], ["C to 3 Mo; H to 1 Mo (×2); C to 1 Mo", 0.09]], "structure_Å": "C1 0.00 0.00 1.79; H2 1.03 0.37 2.10; H3 0.02 -1.10 2.08; C4 -1.08 0.71 2.59; H5 -1.85 1.30 1.92; H6 -0.65 1.54 3.18; C7 -1.96 -0.20 3.45; H8 -1.35 -0.59 4.28; H9 -2.26 -1.07 2.84; C10 -3.20 0.51 3.98; H11 -3.84 0.86 3.15; H12 -3.81 -0.15 4.61; H13 -2.94 1.40 4.58; Mo(s) -0.26 -1.71 0.03; Mo(s) -1.20 0.86 0.09; Mo(s) 1.53 0.84 0.03"}, "run_times": ["a search for a fragment's poses with the learned potential PET-MAD (77 atoms): 274 s on 16 vCPUs (AMD EPYC).", "relaxations with a learned potential, and not DFT (77 atoms): 28 s on one shared H100.", "rev-vdW-DF2 relaxation of a slab, 6 runs (64 to 77 atoms): 29 to 197 s each on 16 vCPUs (AMD EPYC).", "rev-vdW-DF2 single point on a slab, with a search for lower electronic states, 3 runs (64 to 77 atoms): 20 to 281 s each on 16 vCPUs (AMD EPYC).", "r²SCAN+rVV10 single point on a slab, with a search for lower electronic states, 2 runs (64 to 77 atoms): 121 to 166 s each on 16 vCPUs (AMD EPYC).", "optB88-vdW single point on a slab, with a search for lower electronic states, 2 runs (64 to 77 atoms): 41 to 54 s each on 16 vCPUs (AMD EPYC).", "RPBE single point on a slab, with a search for lower electronic states, 2 runs (64 to 77 atoms): 42 to 45 s each on 16 vCPUs (AMD EPYC).", "rev-vdW-DF2 force constants of an adsorbate by finite differences in the DFT code, 3 runs (77 atoms): 321 to 401 s each on 16 vCPUs (AMD EPYC)."]}